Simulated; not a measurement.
{"formula": "Ti4RhIr3", "space_group": "I4/mmm", "property": "plasma frequency and Fermi velocity", "method": {"name": "r²SCAN", "program": "The DFT code and BoltzTraP2 26.3.1", "known_error": "In our tests on 28 metals, its plasma frequencies missed the measured ones by 13% in the median and were mostly too high, most of all in the magnets Fe and FeSn, at 1.7 and 2.6 times the measured."}, "notes": ["The sums over the Fermi surface are at 300 K, without spin–orbit coupling. The plasma frequency is Drude's, unscreened. All electrons are taken to have one mean free path λ, which isn't calculated. Correlations that make electrons heavier are left out."], "caution": "Some of these results are doubtful; see the notes after them.", "values": {"plasma_frequency_eV": 5.23, "rms_fermi_velocity_1e5_m_per_s": 4.01, "resistivity_times_mean_free_path_1e-16_ohm_m2": 7.99, "lowest_plasma_frequency_eV": 4.62, "highest_plasma_frequency_eV": 6.28, "resistivity_times_mean_free_path_along_best_axis_1e-16_ohm_m2": 6.15, "resistivity_times_mean_free_path_along_worst_axis_1e-16_ohm_m2": 9.39}, "structure": {"cell": {"a": 4.144, "c": 13.819}, "sites": [["Ti", "8g", 0, 0.5, 0.1247], ["Rh", "2a", 0, 0, 0], ["Ir", "2b", 0, 0, 0.5], ["Ir", "4e", 0, 0, 0.2483]], "relaxed_in": "r²SCAN", "starting_structure": "a calculated one from the Alexandria database"}, "ground_state": {"method": "r²SCAN", "program": "dft", "energy_above_hull_meV_per_atom": 21, "magnetic_order": "none"}, "notes_on_the_results": {"notes": ["The plasma frequency is 4.62 eV in the ab plane and 6.28 along c, with a root mean square of 5.23. On their own k-mesh, these sums have 0.97 states per eV and atom at the Fermi level.", "The resistivity times λ is 9.39 × 10⁻¹⁶ Ω m² in the ab plane and 6.15 along c, with a harmonic mean of 7.99.", "A check of the slopes at some points suggests that the interpolation makes the plasma frequency about 4% too low."]}, "run_times": {"this_property": ["r²SCAN single point with band energies, 2 runs (8 atoms, 400 k-points): 14 s (bands at 87 k-points) and 20 s (bands at 161 k-points) on 4 vCPUs (AMD EPYC).", "r²SCAN single point with band energies, 17 runs (8 atoms, 400 k-points): from 8 s (bands at 525 k-points) to 20 s (bands at 1,053 k-points) on 16 vCPUs (AMD EPYC), summing to 4.1 min.", "BoltzTraP2, band interpolation and Boltzmann transport, 5 runs (8 atoms, 8 bands): from 7 s (87 irreducible k-points) to 96 s (3,159 irreducible k-points) on 4 vCPUs (AMD EPYC), summing to 2.2 min.", "BoltzTraP2, band interpolation and Boltzmann transport (8 atoms, 8 bands, 8,846 irreducible k-points): 6.1 min on 32 vCPUs (AMD EPYC).", "Together these used 4.5 vCPU-hours."]}}